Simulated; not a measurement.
{"formula": "BaAgO2", "space_group": "P4/mmm", "property": "relaxed structure and formation energy", "method": {"name": "r²SCAN", "program": "dft", "known_error": "On oxides and halides in our tests, it missed measured formation enthalpies by 0.07 eV per atom and volumes by 1% on average. Its competing phases and elements may have used any of our builds. Put on one zero, their energies agreed within 0.13 meV per atom in nine of ten, but about one magnetic run in fifty ended in another state."}, "notes": ["The hull is built from a list of measured and predicted phases of these elements, in the same method. Most of those were relaxed by a learned potential and then loosely by DFT, which in a few left the potential's cell as it was.", "In our tests the cohesive energies of 22 transition metals missed by 0.4 eV per atom on average, and a compound carries its elements' errors in proportion.", "The states at the Fermi level are averaged over about 0.1 eV.", "The formation energy is relative to fcc Ag, bcc Ba and O₂ molecules.", "The relaxed crystal is itself among the listed phases, one from the Materials Project."], "caution": "Some of these results are doubtful; see the notes after them.", "structure": {"cell": {"a": 4.272, "c": 3.67}, "sites": [["Ag", "1a", 0, 0, 0], ["Ba", "1d", 0.5, 0.5, 0.5], ["O", "2f", 0, 0.5, 0]], "relaxed_in": "r²SCAN", "before_relaxation": {"source": "a calculated one from the Materials Project", "space_group": "C2/m", "cell": {"a": 7.645, "b": 10.016, "c": 3.917, "beta": 90.83}, "sites": [["Ag", "2a", 0, 0, 0], ["Ag", "2b", 0, 0.5, 0], ["Ba", "4f", 0.25, 0.25, 0.5], ["O", "4g", 0, 0.2065, 0], ["O", "4i", 0.2519, 0, 0.2268]]}}, "values": {"formation_energy_eV_per_atom": -1.62, "energy_above_hull_meV_per_atom": 0, "cohesive_energy_eV_per_atom": 4.27, "band_gap_eV": 0.0, "states_at_fermi_level_per_eV_per_atom": 0.15, "unenhanced_sommerfeld_coefficient_mJ_per_K2_per_mol_of_atoms": 0.35, "density_g_per_cm3": 6.87, "volume_Å3_per_atom": 16.74, "magnetic_order": "none", "dimensions_of_bonding": 3, "is_polar": false, "nearest_neighbours_Å": {"Ag–O": 2.14, "Ba–O": 2.82}, "neighbours": {"Ag": "4 O at 2.14 Å [AgO₄ square]", "Ba": "8 O at 2.82 Å [BaO₈ cube]", "O": "2 Ag at 2.14 Å (180° apart) and 4 Ba at 2.82 Å"}, "shortest_distances_of_other_pairs_Å": {"Ag–Ba": 3.53, "Ag–Ag": 3.67, "Ba–Ba": 3.67}, "lowest_mixture_of_other_formulas": [{"formula": "Ba2AgO3", "space_group": "Immm", "share_of_atoms": 0.6, "formation_energy_eV_per_atom": -2.044, "structure_is_by_analogy": true}, {"formula": "BaAg2O4", "space_group": "I4_1/a", "share_of_atoms": 0.263, "formation_energy_eV_per_atom": -1.074, "structure_is_by_analogy": true}, {"formula": "BaAg6O4", "space_group": "Pnna", "share_of_atoms": 0.138, "formation_energy_eV_per_atom": -0.687, "structure_is_from": "the Materials Project"}], "energy_above_that_mixture_meV_per_atom": -17}, "notes_on_the_results": {"notes": ["DFT reaches this structure both by itself and after a learned potential has taken the relaxation's first steps. No distortion of lower symmetry was looked for, except any that an order of spins or orbitals brings, so the crystal may be unstable against one.", "The crystal's relaxation began in space group C2/m with 8 atoms in the primitive cell, and ended within 0.03 Å of the higher symmetry of space group P4/mmm.", "Through its 4 O, Ag shares edges with 8 Ba, and corners with 4 Ag (Ag–O–Ag 180°). Through its 8 O, Ba shares faces with 2 Ba, edges with 8 Ag and 4 Ba, and corners with 8 Ba.", "Learned potentials relaxed some other structures of this formula and put them higher, and DFT didn't calculate them, so one may still be lower. The nearest is in space group Cmcm, and is estimated to lie about 45 meV per atom higher.", "No lower state came from starting with parallel or opposed spins.", "By the formula's charges, there are holes on its Ag or its anions, which r²SCAN may spread too far. So the real crystal may have moments or a gap, as most other salts with such holes do in our calculations."]}, "run_times": {"relaxation_and_ground_state": ["The learned potential PET-MAD, first guess at the structure, which DFT may not use (8 atoms): 16 s on 4 vCPUs (AMD EPYC).", "r²SCAN single point, 19 runs: from 5 s (4 atoms, 250 k-points, light settings) to 19 s (16 atoms, 64 k-points, spin-polarised, light settings) on 4 vCPUs, summing to 3.3 min.", "r²SCAN relaxation, 4 runs: from 8 s (8 atoms, 135 k-points, 3 steps) to 11 s (8 atoms, 648 k-points, 4 steps) on 16 vCPUs (AMD EPYC), summing to 40 s.", "r²SCAN relaxation, 2 runs: 7 s (4 atoms, 504 k-points, 2 steps) and 13 s (8 atoms, 45 k-points, 10 steps) on 4 vCPUs (AMD EPYC).", "r²SCAN single point with band energies (4 atoms, 686 k-points, bands at 291 k-points): 10 s on 4 vCPUs (AMD EPYC).", "Together these used 27 vCPU-minutes."]}}